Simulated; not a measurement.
{"formula": "CsPaPo3", "space_group": "Pm-3m", "property": "spin–orbit splittings at the band edges", "method": {"name": "r²SCAN with spin–orbit coupling", "program": "dft", "known_error": "In our tests on 11 semiconductors with no atom heavier than tellurium, r²SCAN's split-off energies were typically 5% under the measured ones (in Carrier and Wei, arXiv:cond-mat/0403409), while its gaps are usually too narrow, and its spin splittings have had only one test against measurement (Sakano et al., arXiv:1205.3005)."}, "notes": ["The bands, and so the gap, were made self-consistent with spin–orbit coupling, with no atom moved.", "The remaining notes are on the crystal's structure and ground state.", "Nearly all the compounds of Po from which the hull is built are copies of like elements' compounds, so a missing competing phase is likelier than usual.", "Few compounds of Pa have been made, so a missing competing phase is likelier than usual.", "Without spin–orbit coupling, the gap in r²SCAN+rVV10 of a compound of Pb, Bi or Po can be far wider than the real one, as it is in PbTe and Bi₂Te₃.", "With spin–orbit coupling a gap in r²SCAN+rVV10 is usually too narrow, so it needn't be nearer the real one than the gap without."], "structure": {"cell": {"a": 6.054}, "sites": [["Cs", "1a", 0, 0, 0], ["Pa", "1b", 0.5, 0.5, 0.5], ["Po", "3c", 0, 0.5, 0.5]], "relaxed_in": "r²SCAN+rVV10", "starting_structure": "a guess, made by putting other elements into another crystal's structure, with its cell estimated from like compounds, by learned potentials and a fit to DFT's volumes"}, "values": {"r²SCAN_gap_without_the_coupling_eV": 0.39, "r²SCAN_gap_with_the_coupling_eV": 0.0}, "ground_state": {"method": "r²SCAN+rVV10", "program": "dft", "energy_above_hull_meV_per_atom": 30, "magnetic_order": "none"}, "notes_on_the_results": {"notes": ["With the coupling any gap is under 0.05 eV in this functional, so there are no band edges to tell of.", "The remaining notes are on the crystal's structure and ground state.", "Spin–orbit coupling takes the ground state's density of states at the Fermi level from 0.00 to 0.32 per eV per atom."]}, "run_times": {"this_property": ["r²SCAN single point, 2 runs (5 atoms): 7 s (54 k-points) and 26 s (256 k-points) on 4 vCPUs (Intel Xeon).", "r²SCAN single point with band energies, 3 runs (5 atoms, 5×5×5 k-mesh): from 11 s (bands at 2 k-points) to 20 s (bands at 36 k-points) on 4 vCPUs (Intel Xeon), summing to 45 s.", "r²SCAN+SOC single point with band energies (5 atoms, 5×5×5 k-mesh, with a search for the band edges over many further k-points): 1.7 min on 16 vCPUs (Intel Xeon).", "Together these used 32 vCPU-minutes."]}}